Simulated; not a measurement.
{"formula": "CrO3", "space_group": "Pnma", "property": "electric field gradients and quadrupole couplings", "method": {"name": "r²SCAN+rVV10", "program": "dft", "known_error": "In our tests on 74 crystals, 83 quadrupole couplings of various elements lay typically 10% from the measured ones, and within 25% four times in five, though small ones can be far off."}, "notes": ["The gradients are for atoms at rest. Vzz is the tensor's principal value of largest size. A coupling is the size of eQVzz/h, for the isotope's tabulated quadrupole moment Q (Stone, IAEA, INDC(NDS)-0833, 2021). A site's number counts its element's sites in the structure's order.", "The remaining notes are on the crystal's structure and ground state.", "The gap in r²SCAN+rVV10 is typically 20 to 30% too narrow, by our tests."], "caution": "Some of these results are doubtful; see the notes after them.", "values": {"sites": {"Cr": {"Vzz_1e21_V_per_m2": -3.93, "asymmetry": 0.19, "isotope": "53Cr", "quadrupole_coupling_size_MHz": 14.2, "highest_NQR_line_MHz": 7.16}, "O1": {"Vzz_1e21_V_per_m2": -7.43, "asymmetry": 0.87, "Vzz_axis": "along b", "isotope": "17O", "quadrupole_coupling_size_MHz": 4.6, "highest_NQR_line_MHz": 1.24}, "O2": {"Vzz_1e21_V_per_m2": -5.87, "asymmetry": 0.29, "Vzz_axis": "at 74° to its shortest bond (to Cr)", "isotope": "17O", "quadrupole_coupling_size_MHz": 3.64, "highest_NQR_line_MHz": 1.07}}}, "structure": {"cell": {"a": 5.573, "b": 7.77, "c": 5.007}, "sites": [["Cr", "4c", 0.2366, 0.25, 0.0595], ["O", "4c", 0.0305, 0.25, 0.3165], ["O", "8d", 0.1988, 0.088, 0.8786]], "relaxed_in": "r²SCAN+rVV10", "starting_structure": "a calculated one from the Alexandria database"}, "ground_state": {"method": "r²SCAN+rVV10", "program": "dft", "energy_above_hull_meV_per_atom": 64, "magnetic_order": "none"}, "notes_on_the_results": {"notes": ["By Löwdin's projections, O1's p orbital along the axis of Vzz holds 1.71 electrons, and the two across it 1.54 each on average; O2's p orbital along the axis of Vzz holds 1.59 electrons, and the two across it 1.44 each on average. These counts move charge from anions to cations, so they compare only between sites with like neighbours, and to about 0.03 electron. In our tests an imbalance of under 0.2 electron followed the gradient poorly.", "Where the asymmetry is near 1, Vzz's sign and axis say little.", "The remaining notes are on the crystal's structure and ground state.", "Another structure of this formula, one from the Materials Project in space group Ama2, lies 21 meV per atom below the crystal."]}, "run_times": {"this_property": ["r²SCAN+rVV10 single point with electric field gradients (16 atoms, 180 k-points): 21 s on 4 vCPUs (AMD EPYC).", "r²SCAN+rVV10 single point (16 atoms, 180 k-points): 33 s on 4 vCPUs (AMD EPYC).", "Together these used 3.6 vCPU-minutes."]}}